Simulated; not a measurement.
{"material": "amorphous SiO₂/largely crystalline HfO₂ with an oxide layer of 75% Nb and 25% Ga", "family": "dipole layers between amorphous silica and largely crystalline hafnia", "design": {"dopant": "Ga", "codopant": "Nb", "share": 75}, "added_cations_1e14_per_cm2": {"Ga": 1.81, "Nb": 5.44}, "method": "Learned potentials made this structure. NEP89 quenched the two films, and PET-MAD relaxed them, and then, with every mass set to 25 u, melted the middle of the stack at 5000 K, held it at 3200 K for 4.5 ps, cooled it to 1400 K in 9 ps and then to 100 K, and relaxed it. r²SCAN at 500 eV (PAW, Γ point, dipole correction) then relaxed it for up to 12 steps, towards 0.12 eV/Å. Atoms tagged 0 stayed where the potentials put them, and those tagged 2 moved as one body. The undoped stacks' and crystalline oxides' values were calculated beforehand in the DFT code, with the same PAW files. A threshold shift is the vacuum step of a blank, which is the same stack with a layer of HfO₂, less this stack's.", "check_against_measurements": "This method missed its check: for six elements, differences between mean shifts were 0.32 V off, where 0.25 was allowed and predicting no change gives 0.44. That supports a large change's direction, and not its size. The other quantities are unchecked. No measured shift was compared for Ga. No measured shift was compared for Nb.", "limits": "There is no silicon channel, gate metal or fixed charge, and the layer was put at the interface by hand. The potentials have no explicit long-range electrostatics. PET-MAD's energies favour large dipoles more than r²SCAN's do, so it probably exaggerates differences between layers. The slab's free faces can set its gap. The melt's height is fixed by an assumed volume for each oxide, which the added thickness mostly repeats.", "note": "This is one small glass. Its step scatters from glass to glass by 0.6 to 1.2 V, depending on the layer, so only the mean of many is a prediction. A state's shares are as the DFT code divides it among the atoms, and another division would give other shares.", "zero_of_the_shifts": "The blank only adds HfO₂ to HfO₂, which should shift nothing, yet its vacuum step lies 0.26 ± 0.05 V from that of the stack with no layer, for an unknown cause. So the zero of these shifts is unsure by about that much, and those from the blank were mostly more negative than the measured ones. This layer's mean shift is negative from the blank and positive from the stack with no layer, so the calculation doesn't show which way it moves a threshold.", "threshold_shift_of_all_cells_V": {"mean": -0.053, "standard_error": 0.064, "cells": 125, "mean_from_the_stack_with_no_layer": 0.201}, "r2SCAN": {"vacuum_step_hafnia_less_silica_eV": -1.328, "slab_gap_eV": 3.167, "highest_filled_state_shares": {"O": 0.96, "Si": 0.04, "Hf": 0.0, "Nb": 0.0, "Ga": 0.0}, "lowest_empty_state_shares": {"O": 0.32, "Si": 0.01, "Hf": 0.01, "Nb": 0.66, "Ga": 0.0}, "threshold_shift_V": 0.33, "largest_force_left_eV_per_angstrom": 0.846, "dopants": {"Ga": {"effective_coordination_number": 3.94, "oxygen_bond_angstrom": 1.873, "share_of_its_oxygens_on_Si": 0.44, "share_of_its_oxygens_on_Hf": 0.0}, "Nb": {"effective_coordination_number": 4.54, "oxygen_bond_angstrom": 1.916, "share_of_its_oxygens_on_Si": 0.2, "share_of_its_oxygens_on_Hf": 0.48}}, "Si_O_Si_bridges": 42, "oxygens_on_one_Si": 12, "O_O_bonds": 0}, "structure_from_the_learned_potentials": {"cell_angstrom": [10.5, 10.5, 30.0], "elements": "O O Si Si Si Si O Si O O O Si O O O O O O O O Si Si Si Si O O O O O O O Si O O O O O O Si O Si O O O Si Si Si Si O O Si Si Si O O O Si O O O O O O Si Si Si O O O O O O Hf O O O Hf O Hf O O Hf Hf O Hf O O O O Hf O Hf Hf O O O O O O O O O O O O O O O O Hf O O Hf Hf O Hf O O O O Hf Hf Hf O Hf Hf Hf Hf O O O O O O Hf O O O O Hf Hf O O Hf Nb O Nb O O O O O O O Nb O O O O O Nb O Nb O O O Ga O Nb Ga", "tags": "01000011111001110101001001000010001001101101101111101111101100010011000011211122222122212221112211222121211111121222211212121221121122211211212111111111111111111111111111", "positions_angstrom": [[1.488, 1.186, 7.188], [3.771, 1.655, 9.819], [5.208, 3.607, 6.532], [2.001, 6.512, 8.753], [0.108, 1.765, 7.883], [2.524, 10.424, 6.962], [0.289, 3.67, 11.584], [7.417, 1.63, 17.449], [4.265, 4.466, 10.144], [4.457, 9.703, 10.622], [6.234, 1.284, 16.415], [10.142, 4.735, 8.183], [2.964, 9.984, 8.481], [8.938, 8.322, 12.699], [5.204, 10.49, 13.481], [8.885, 1.739, 16.822], [0.076, 7.246, 5.389], [5.003, 6.598, 14.612], [6.92, 10.474, 6.401], [3.876, 8.896, 15.019], [5.449, 0.636, 6.735], [6.545, 5.991, 6.674], [2.232, 6.833, 11.851], [3.738, 6.014, 6.397], [5.057, 3.62, 8.149], [6.66, 4.677, 10.504], [7.717, 6.801, 5.918], [5.443, 2.107, 6.056], [2.614, 6.814, 5.565], [1.752, 9.341, 6.031], [2.417, 6.968, 10.25], [5.653, 4.68, 9.212], [9.348, 0.839, 7.374], [1.266, 7.563, 7.757], [10.063, 9.314, 10.495], [9.539, 5.99, 7.362], [3.376, 6.123, 7.982], [8.155, 0.088, 11.052], [9.37, 4.316, 11.136], [9.103, 8.836, 6.504], [9.068, 10.355, 9.678], [10.172, 1.188, 9.43], [10.342, 3.314, 7.402], [1.626, 2.711, 13.655], [6.667, 3.792, 11.92], [9.23, 7.217, 6.318], [4.15, 2.931, 10.731], [3.685, 7.426, 14.389], [3.43, 7.726, 12.674], [9.262, 4.373, 9.506], [1.695, 3.721, 12.347], [4.172, 0.146, 9.36], [0.867, 5.998, 15.181], [8.251, 3.37, 11.831], [9.325, 5.848, 11.715], [10.163, 6.405, 14.169], [9.895, 6.994, 12.692], [7.96, 9.428, 8.598], [2.846, 2.942, 11.618], [9.986, 0.268, 12.908], [6.523, 4.466, 6.106], [3.907, 4.44, 5.969], [3.986, 0.092, 6.215], [9.258, 9.694, 11.899], [1.427, 7.761, 6.14], [8.323, 10.082, 7.172], [5.529, 2.65, 11.577], [2.157, 5.305, 12.421], [5.176, 6.732, 6.207], [1.083, 5.178, 8.793], [6.45, 5.825, 8.325], [5.37, 0.556, 8.354], [4.025, 1.812, 20.478], [9.157, 8.114, 20.664], [7.431, 4.228, 22.789], [3.695, 1.24, 15.482], [2.221, 9.601, 19.352], [7.406, 8.374, 18.802], [7.431, 8.009, 24.168], [0.436, 6.763, 22.586], [3.931, 4.234, 22.798], [5.682, 5.345, 23.072], [3.929, 8.012, 24.174], [9.218, 9.277, 17.109], [5.681, 0.101, 23.08], [0.431, 4.233, 22.798], [9.181, 1.464, 24.561], [7.307, 5.447, 19.052], [2.18, 1.468, 24.568], [3.931, 2.764, 24.192], [5.681, 1.466, 24.558], [0.444, 6.956, 20.486], [7.343, 6.928, 20.487], [2.113, 8.112, 20.76], [2.181, 9.161, 24.605], [2.181, 3.913, 24.611], [3.921, 0.376, 19.065], [9.165, 5.65, 20.918], [9.177, 3.909, 24.61], [0.434, 9.487, 22.788], [3.923, 1.515, 22.605], [5.753, 0.358, 20.874], [2.18, 6.718, 24.551], [2.069, 9.499, 17.26], [7.43, 1.511, 22.603], [9.061, 2.894, 20.531], [3.941, 3.958, 14.814], [5.618, 5.661, 20.917], [0.582, 6.852, 16.554], [2.239, 4.265, 19.114], [0.39, 0.308, 19.065], [3.919, 6.763, 22.588], [5.508, 9.514, 19.197], [0.433, 8.011, 24.173], [5.683, 9.156, 24.6], [2.181, 0.106, 23.086], [7.431, 9.483, 22.782], [2.149, 0.399, 20.97], [0.503, 5.509, 19.072], [3.929, 9.488, 22.788], [10.46, 3.023, 16.776], [0.431, 2.764, 24.193], [9.179, 4.458, 19.174], [9.182, 6.714, 24.54], [0.384, 1.724, 20.464], [9.181, 5.344, 23.072], [2.181, 5.351, 23.077], [3.934, 6.914, 20.49], [2.184, 2.865, 20.531], [5.684, 3.91, 24.611], [7.464, 0.477, 18.728], [4.139, 3.143, 18.862], [5.679, 6.716, 24.539], [0.433, 1.516, 22.605], [7.431, 2.762, 24.189], [3.863, 8.353, 19.035], [5.7, 8.147, 20.695], [9.18, 9.154, 24.598], [0.322, 3.026, 18.791], [9.194, 9.568, 19.299], [9.182, 0.1, 23.081], [0.842, 7.556, 12.201], [7.429, 6.757, 22.584], [7.332, 1.8, 20.499], [5.232, 10.352, 15.338], [2.186, 3.33, 17.166], [5.572, 4.436, 18.638], [9.104, 0.364, 20.917], [2.391, 10.477, 12.911], [3.94, 5.599, 18.844], [2.315, 6.649, 14.776], [2.263, 5.562, 20.89], [5.749, 2.942, 20.697], [0.403, 8.331, 18.842], [7.384, 8.514, 16.648], [0.869, 4.413, 15.388], [6.432, 4.422, 13.379], [0.91, 1.492, 15.599], [5.692, 4.599, 16.832], [5.591, 9.229, 17.126], [0.994, 0.449, 13.987], [7.461, 6.885, 16.13], [0.551, 8.703, 16.732], [7.122, 2.888, 18.5], [9.228, 4.433, 17.206], [0.657, 9.34, 14.915], [3.989, 9.755, 12.345], [6.998, 9.546, 15.098], [2.705, 2.804, 15.403], [5.54, 4.908, 14.896]]}, "structure_after_r2SCAN": {"cell_angstrom": [10.5, 10.5, 30.0], "elements": "O O Si Si Si Si O Si O O O Si O O O O O O O O Si Si Si Si O O O O O O O Si O O O O O O Si O Si O O O Si Si Si Si O O Si Si Si O O O Si O O O O O O Si Si Si O O O O O O Hf O O O Hf O Hf O O Hf Hf O Hf O O O O Hf O Hf Hf O O O O O O O O O O O O O O O O Hf O O Hf Hf O Hf O O O O Hf Hf Hf O Hf Hf Hf Hf O O O O O O Hf O O O O Hf Hf O O Hf Nb O Nb O O O O O O O Nb O O O O O Nb O Nb O O O Ga O Nb Ga", "tags": "01000011111001110101001001000010001001101101101111101111101100010011000011211122222122212221112211222121211111121222211212121221121122211211212111111111111111111111111111", "positions_angstrom": [[1.488, 1.186, 7.188], [3.842, 1.64, 9.902], [5.208, 3.607, 6.532], [2.001, 6.512, 8.753], [0.108, 1.765, 7.883], [2.524, 10.424, 6.962], [0.016, 3.848, 11.732], [7.171, 1.49, 17.261], [4.216, 4.538, 10.064], [4.421, 9.646, 10.585], [5.988, 1.151, 16.23], [10.142, 4.735, 8.183], [2.964, 9.984, 8.481], [8.689, 8.372, 12.593], [4.906, 10.462, 13.408], [8.63, 1.576, 16.613], [0.076, 7.246, 5.389], [4.601, 6.689, 14.68], [6.92, 10.474, 6.401], [3.391, 8.975, 14.944], [5.449, 0.636, 6.735], [6.545, 5.991, 6.674], [2.031, 6.848, 11.788], [3.738, 6.014, 6.397], [5.057, 3.62, 8.149], [6.581, 4.696, 10.541], [7.717, 6.801, 5.918], [5.443, 2.107, 6.056], [2.614, 6.814, 5.565], [1.752, 9.341, 6.031], [2.347, 7.042, 10.225], [5.653, 4.68, 9.212], [9.348, 0.839, 7.374], [1.266, 7.563, 7.757], [9.971, 9.377, 10.513], [9.539, 5.99, 7.362], [3.376, 6.123, 7.982], [8.028, 0.178, 10.942], [9.103, 4.346, 11.122], [9.103, 8.836, 6.504], [9.031, 10.413, 9.64], [10.158, 1.229, 9.426], [10.342, 3.314, 7.402], [1.788, 2.783, 13.404], [6.454, 3.911, 12.029], [9.23, 7.217, 6.318], [3.951, 3.041, 10.686], [3.293, 7.476, 14.355], [3.153, 7.77, 12.644], [9.211, 4.347, 9.484], [1.54, 3.792, 12.163], [4.172, 0.146, 9.36], [0.507, 5.916, 14.985], [8.017, 3.383, 11.885], [8.927, 5.913, 11.57], [9.789, 6.388, 14.022], [9.583, 7.002, 12.545], [7.96, 9.428, 8.598], [2.417, 3.127, 11.06], [9.732, 0.324, 12.879], [6.523, 4.466, 6.106], [3.907, 4.44, 5.969], [3.986, 0.092, 6.215], [9.052, 9.755, 11.845], [1.427, 7.761, 6.14], [8.323, 10.082, 7.172], [5.177, 2.893, 11.771], [2.098, 5.329, 12.338], [5.176, 6.732, 6.207], [1.083, 5.178, 8.793], [6.45, 5.825, 8.325], [5.37, 0.556, 8.354], [3.588, 1.638, 20.257], [8.714, 7.947, 20.472], [6.992, 4.054, 22.572], [3.45, 1.262, 15.404], [1.791, 9.432, 19.146], [6.953, 8.186, 18.604], [6.993, 7.835, 23.951], [-0.003, 6.588, 22.37], [3.492, 4.06, 22.582], [5.243, 5.17, 22.855], [3.491, 7.838, 23.957], [8.749, 9.008, 16.882], [5.243, -0.074, 22.864], [-0.008, 4.059, 22.581], [8.742, 1.289, 24.344], [6.941, 5.291, 18.905], [1.741, 1.294, 24.351], [3.492, 2.59, 23.975], [5.243, 1.291, 24.342], [0.004, 6.759, 20.275], [6.949, 6.775, 20.278], [1.677, 7.948, 20.545], [1.743, 8.986, 24.388], [1.742, 3.738, 24.394], [3.491, 0.205, 18.857], [8.756, 5.465, 20.706], [8.739, 3.734, 24.393], [-0.005, 9.313, 22.572], [3.485, 1.341, 22.388], [5.34, 0.205, 20.649], [1.741, 6.544, 24.335], [1.611, 9.337, 17.084], [6.991, 1.336, 22.386], [8.689, 2.719, 20.372], [3.847, 4.048, 14.865], [5.161, 5.447, 20.648], [0.185, 6.639, 16.42], [1.809, 4.103, 18.914], [-0.052, 0.119, 18.866], [3.48, 6.589, 22.371], [5.084, 9.338, 19.022], [-0.006, 7.836, 23.956], [5.244, 8.982, 24.383], [1.742, -0.068, 22.869], [6.992, 9.309, 22.565], [1.728, 0.233, 20.75], [0.072, 5.33, 18.871], [3.491, 9.313, 22.572], [10.144, 2.943, 16.506], [-0.008, 2.589, 23.976], [8.746, 4.247, 18.936], [8.744, 6.539, 24.323], [-0.028, 1.56, 20.245], [8.742, 5.17, 22.855], [1.742, 5.176, 22.86], [3.471, 6.77, 20.286], [1.741, 2.693, 20.343], [5.246, 3.736, 24.394], [7.13, 0.31, 18.51], [3.661, 2.974, 18.695], [5.241, 6.542, 24.322], [-0.006, 1.341, 22.389], [6.992, 2.587, 23.972], [3.447, 8.19, 18.82], [5.264, 7.96, 20.513], [8.741, 8.979, 24.381], [-0.081, 2.828, 18.55], [8.762, 9.385, 19.093], [8.744, -0.074, 22.864], [0.57, 7.444, 12.056], [6.991, 6.583, 22.368], [6.975, 1.612, 20.279], [4.855, 10.348, 15.247], [1.784, 3.377, 16.944], [5.132, 4.285, 18.709], [8.658, 0.175, 20.709], [2.127, 10.414, 12.713], [3.485, 5.438, 18.692], [1.909, 6.685, 14.648], [1.808, 5.408, 20.699], [5.365, 2.793, 20.398], [-0.048, 8.146, 18.647], [6.919, 8.257, 16.423], [0.564, 4.325, 15.054], [6.285, 4.631, 13.451], [0.692, 1.511, 15.289], [5.332, 4.506, 16.924], [5.204, 9.12, 16.946], [0.779, 0.258, 13.905], [6.924, 6.556, 15.942], [0.112, 8.491, 16.57], [6.918, 2.735, 18.338], [8.888, 4.314, 16.96], [0.289, 9.174, 14.766], [3.748, 9.695, 12.233], [6.584, 9.259, 14.928], [2.546, 2.912, 15.212], [5.473, 5.158, 15.05]]}, "run_times": ["melt and quench of 2 cells with the learned potential PET-MAD, 64 runs (170 atoms): 2,083 to 6,668 s each on 4 vCPUs (AMD EPYC, Intel Xeon).", "r²SCAN relaxation, 128 runs (170 atoms): 102 to 1,479 s each on 16 vCPUs (AMD EPYC, Intel Xeon).", "HSE06 single point, 4 runs (170 atoms): 487 to 857 s each on 16 vCPUs (AMD EPYC, Intel Xeon)."]}